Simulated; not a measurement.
{"formula": "Rb3TbDy2O6", "space_group": "C2/m", "property": "effective masses", "method": {"name": "r²SCAN without spin–orbit coupling or phonons, as the bare bands' conductivity masses, averaged over each edge's carriers at 300 K", "program": "Our DFT code and BoltzTraP2 26.3.1", "known_error": "We have no test with 4f electrons in the core, and in our tests against HSE06 with spin–orbit coupling, r²SCAN's mean masses were 8% off for the electrons of 12 semiconductors and 13% off for the holes of nine, which were mostly too light."}, "notes": ["A carrier's mass is the harmonic mean over directions.", "The distance to the next band is the least at one k-point, among the states within 0.1 eV of the edge.", "Real 4f levels, which are left out, can lie within the gap, and then take the place of a band edge.", "Coordinates of k are in the reciprocal axes of the conventional cell.", "The remaining notes are on the crystal's structure and ground state.", "Tb and Dy are calculated as trivalent, with their 4f electrons held in the core, so those moments and levels are left out. Their PAW files are pslibrary's, regenerated with an added f projector that was set by agreement with VASP.", "Tb's filled 4f level can really lie above the anions' bands, and narrow the gap greatly.", "The gap in r²SCAN is usually too narrow, unless a real 4f level lies inside it."], "caution": "Some of these results are doubtful; see the notes after them.", "values": {"electron_mass_mₑ": 0.58, "electron_masses_by_direction_mₑ": {"along a": 0.56, "along b": 0.56, "normal to the ab plane": 0.63}, "electron_density_of_states_mass_mₑ": 1.3, "effective_density_of_conduction_states_at_300_K_per_cm3": 3.8e+19, "conduction_bottom_at": "zone-boundary point k = (0, 1, 0)", "distance_to_the_next_conduction_band_eV": 0.89, "hole_mass_mₑ": 2.3, "hole_masses_by_direction_mₑ": {"along a": 1.9, "along b": 2.0, "normal to the ab plane": 3.6}, "hole_density_of_states_mass_mₑ": 6.7, "effective_density_of_valence_states_at_300_K_per_cm3": 4.3e+20, "valence_top_at": "Γ", "distance_to_the_next_valence_band_eV": 0.0}, "structure": {"cell": {"a": 6.037, "b": 10.456, "c": 6.816, "beta": 107.17}, "sites": [["Rb", "2a", 0, 0, 0], ["Rb", "4g", 0, 0.3332, 0], ["Tb", "2d", 0, 0.5, 0.5], ["Dy", "4h", 0, 0.1667, 0.5], ["O", "4i", 0.2237, 0, 0.6761], ["O", "8j", 0.2262, 0.3325, 0.6761]], "relaxed_in": "r²SCAN", "starting_structure": "a calculated one from the Alexandria database"}, "ground_state": {"method": "r²SCAN", "program": "our DFT code", "energy_above_hull_meV_per_atom": 1, "magnetic_order_without_4f_moments": "none"}, "notes_on_the_results": {"notes": ["Two bands meet at the valence top, to within 5 meV.", "A check of the slopes at some points suggests that the interpolation makes the holes about 9% too heavy."]}, "run_times": {"this_property": ["Our DFT code, r²SCAN single point with band energies, 5 runs (12 atoms, 48 k-points): from 4 s (bands at 88 k-points) to 15 s (bands at 259 k-points) on 16 vCPUs, summing to 60 s.", "BoltzTraP2, band interpolation and Boltzmann transport (12 atoms, 8 bands, 589 irreducible k-points): 10 s on 4 vCPUs (AMD EPYC).", "Together these used 17 vCPU-minutes."]}}